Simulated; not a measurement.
{"formula": "C5H12ClN", "space_group": "P2_1/c", "property": "spin–orbit splittings at the band edges", "method": {"name": "r²SCAN with spin–orbit coupling", "program": "dft", "known_error": "In our tests on 11 semiconductors with no atom heavier than tellurium, r²SCAN's split-off energies were typically 5% under the measured ones (in Carrier and Wei, arXiv:cond-mat/0403409), while its gaps are usually too narrow, and its spin splittings have had only one test against measurement (Sakano et al., arXiv:1205.3005)."}, "notes": ["The bands, and so the gap, were made self-consistent with spin–orbit coupling, with no atom moved.", "The crystal has an inversion, which with time reversal keeps every level twofold, so no band's spins are split.", "Coordinates of k are in the reciprocal axes of the conventional cell.", "The remaining notes are on the crystal's structure and ground state.", "In a crystal of molecules, the gap in r²SCAN+rVV10 was typically 35 to 45% narrower than by G₀W₀ in our tests."], "structure": {"cell": {"a": 6.555, "b": 15.206, "c": 8.069, "beta": 124.29}, "sites": [["C", "4e", 0.1261, 0.1517, 0.3138], ["C", "4e", 0.2375, 0.5779, 0.4498], ["C", "4e", 0.2459, 0.6322, 0.1735], ["C", "4e", 0.3063, 0.0896, 0.4809], ["C", "4e", 0.3401, 0.7256, 0.1957], ["H", "4e", 0.1086, 0.616, 0.0162], ["H", "4e", 0.1345, 0.2184, 0.3683], ["H", "4e", 0.145, 0.5718, 0.5263], ["H", "4e", 0.1615, 0.1551, 0.197], ["H", "4e", 0.1975, 0.7259, 0.6588], ["H", "4e", 0.2785, 0.0881, 0.6023], ["H", "4e", 0.283, 0.0233, 0.421], ["H", "4e", 0.3978, 0.5853, 0.2352], ["H", "4e", 0.3994, 0.7356, 0.095], ["H", "4e", 0.4288, 0.5595, 0.5198], ["H", "4e", 0.4987, 0.7364, 0.349], ["H", "4e", 0.4954, 0.1111, 0.5436], ["N", "4e", 0.1292, 0.6202, 0.2833], ["Cl", "4e", 0.1386, 0.0976, 0.8701]], "relaxed_in": "r²SCAN+rVV10", "starting_structure": "a measured one from the Crystallography Open Database"}, "values": {"r²SCAN_gap_without_the_coupling_eV": 3.81, "r²SCAN_gap_with_the_coupling_eV": 3.81, "valence_top_at": "near k = (0.46, 0, −0.54)", "conduction_bottom_at": "Γ", "valence_spin_splitting_meV": 0, "valence_spin_splitting_coefficient_α_eV_Å": 0, "conduction_spin_splitting_meV": 0, "conduction_spin_splitting_coefficient_α_eV_Å": 0}, "ground_state": {"method": "r²SCAN+rVV10", "program": "dft", "energy_above_hull_meV_per_atom": 145, "magnetic_order": "none"}, "notes_on_the_results": {"notes": ["Without the coupling, neither edge is a threefold level that lies clear of the other bands, so no split-off energy is given.", "The remaining notes are on the crystal's structure and ground state.", "Its volume ends 5% smaller than in the measured structure from which it began. The calculation leaves out thermal and zero-point expansion."]}, "run_times": {"this_property": ["r²SCAN single point, 2 runs (76 atoms): 9 s (16 k-points) and 9 s (60 k-points) on 16 vCPUs (AMD EPYC).", "r²SCAN single point with band energies, 3 runs (76 atoms, 16 k-points): from 15 s (bands at 31 k-points) to 31 s (bands at 20 k-points) on 16 vCPUs, summing to 66 s.", "r²SCAN+SOC single point with band energies (76 atoms, 16 k-points, with a search for the band edges over many further k-points): 23 s on 16 vCPUs (AMD EPYC).", "Together these used 29 vCPU-minutes."]}}